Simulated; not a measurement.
{"material": "amorphous Ge₂₆Se₅₇S₁₇", "nominal_atomic_percent": {"Ge": 26.0, "S": 17.0, "Se": 57.0}, "how_its_cells_were_made": "A learned potential (a NEP) cooled 6 melts of about 100 atoms (starting temperature 1200 K) at 0.7 K/ps, under 0.3 GPa, and another, PET-MAD, annealed them. VASP, in r²SCAN+rVV10 without spin, then relaxed each glass's atoms and volume at 0 K. The melts were cooled under a load, which was chosen to bring six trial glasses near their measured densities. So fast a quench leaves more disorder than a real glass has, and the composition may really crystallise or unmix.", "cell": "Number 5 of 6. One cell's values scatter about the glass's.", "atoms_in_the_cell": {"Ge": 26, "S": 17, "Se": 57}, "structure": {"method": "A learned potential's quench, last relaxed in r²SCAN+rVV10 by our DFT code.", "cubic_cell_side_angstrom": 14.536, "positions_angstrom": {"Ge": [[6.49, 10.18, 4.99], [1.58, 5.29, 13.22], [0.22, 2.33, 14.0], [3.89, 0.39, 4.5], [7.32, 9.13, 0.16], [9.87, 3.03, 2.74], [0.87, 6.85, 4.56], [12.6, 11.17, 1.13], [0.23, 7.7, 10.89], [12.96, 12.42, 6.93], [6.42, 1.74, 3.43], [0.3, 10.73, 12.76], [3.62, 14.48, 9.79], [7.83, 2.88, 0.02], [4.3, 7.28, 0.15], [12.93, 14.1, 13.63], [9.35, 10.73, 2.77], [11.95, 12.66, 4.2], [7.09, 10.99, 7.8], [1.81, 13.35, 7.32], [3.47, 8.68, 3.22], [10.11, 12.45, 8.87], [2.77, 12.42, 14.04], [7.83, 4.52, 11.44], [12.48, 5.41, 3.09], [9.07, 5.26, 8.84]], "S": [[12.35, 12.53, 9.04], [9.82, 4.02, 10.55], [6.03, 9.18, 6.95], [0.5, 11.69, 6.68], [4.43, 13.73, 13.22], [2.91, 1.67, 8.48], [1.26, 7.46, 12.89], [11.85, 10.96, 5.67], [9.88, 1.27, 8.67], [9.78, 2.06, 0.72], [10.4, 2.67, 7.32], [5.43, 14.32, 2.96], [8.95, 8.14, 13.48], [2.5, 12.31, 1.54], [14.24, 4.49, 14.15], [2.8, 8.62, 1.09], [2.4, 12.69, 9.38]], "Se": [[8.01, 5.08, 13.71], [7.22, 6.28, 9.96], [11.26, 7.61, 10.22], [9.77, 12.99, 3.36], [14.04, 9.61, 0.13], [2.95, 6.19, 8.6], [6.31, 7.4, 1.46], [3.81, 13.17, 6.09], [2.44, 1.88, 0.2], [0.15, 5.98, 2.47], [6.19, 2.8, 11.35], [11.25, 9.51, 2.13], [13.82, 9.89, 10.81], [14.41, 1.71, 11.67], [0.42, 13.12, 12.69], [6.02, 11.85, 9.78], [3.39, 0.74, 12.03], [11.91, 6.84, 4.89], [2.62, 10.58, 12.53], [10.19, 9.86, 12.96], [8.5, 9.11, 4.27], [1.9, 8.19, 9.26], [1.88, 4.07, 11.2], [4.92, 7.87, 12.47], [12.97, 6.13, 10.84], [13.77, 12.47, 2.71], [11.01, 5.92, 1.31], [3.53, 5.03, 0.05], [9.18, 14.06, 7.4], [12.62, 14.41, 5.68], [12.1, 3.07, 3.59], [7.08, 12.34, 5.86], [13.79, 6.38, 6.23], [8.56, 3.89, 6.96], [10.68, 6.82, 8.09], [5.76, 9.96, 13.11], [8.45, 11.17, 11.8], [9.56, 13.08, 11.12], [8.65, 1.7, 4.28], [7.43, 1.37, 12.74], [13.36, 1.07, 0.87], [5.04, 2.35, 5.24], [7.85, 11.26, 1.04], [2.14, 2.71, 2.4], [4.83, 10.62, 3.37], [1.51, 9.12, 4.44], [2.79, 5.61, 5.25], [1.69, 0.85, 3.73], [0.95, 1.0, 7.66], [6.14, 3.29, 1.66], [5.96, 14.15, 9.39], [9.32, 10.31, 8.31], [3.87, 5.17, 10.51], [12.19, 0.94, 11.86], [9.15, 5.29, 2.59], [4.49, 6.62, 3.91], [11.31, 12.51, 14.18]]}}, "density": {"method": "The volume that VASP's r²SCAN+rVV10 gave after the learned potential's quench.", "known_error": "It was about 4% under the measured density in 32 chalcogenide glasses and films.", "g_per_cm3": 3.75}, "thermal_conductivity": {"method": "Calculated by the harmonic theory of Allen and Feldman, in r²SCAN+rVV10 without spin, by our plane-wave PAW DFT code. That relaxed the cell's atoms again at its volume, to 0.003 eV/Å, and found its force constants by perturbation theory, at 300 eV and Γ. They were interpolated to 4×4×4 wavevectors, with the long-ranged forces of the Born charges. A mode's diffusivity sums its couplings to the others by the heat flux, and we gave that sum's delta function a Gaussian's standard deviation of 0.45 meV, which is four spacings of the lower half of the modes. The modes have Bose–Einstein statistics, and the structure is frozen at every temperature. Anharmonicity, the long free paths of sound waves, any electrons' heat and a film's interfaces are left out.", "known_error": "It usually reads low, and it failed its check on changes. For about 35 chalcogenide glasses and films at room temperature, it gave a median of about 0.75 of the measured value, and 0.6 to 1.15 for eight in ten. Most bulk selenides read about 0.7, as did Ge₂Sb₂Te₅, the best-measured film, while one laboratory's films and two Te-rich glasses mostly read high. It followed the changes among bulk Ge–Ga–Se glasses, but among like tellurides it did worse than assuming none. Other temperatures are unchecked, and many such glasses soften or crystallise below 600 K.", "at_300_k_w_per_m_k": 0.136, "along_x_y_and_z_at_300_k_w_per_m_k": [0.16, 0.115, 0.133], "by_temperature_w_per_m_k": {"100 K": 0.121, "150 K": 0.129, "200 K": 0.133, "250 K": 0.135, "300 K": 0.136, "400 K": 0.137, "500 K": 0.137, "600 K": 0.138}}, "dielectric_response": {"method": "Perturbation theory in r²SCAN+rVV10 by our DFT code, on one shifted k-point, with the ions' part from the harmonic modes at Γ. One soft mode can dominate that part in a cell.", "known_error": "These weren't checked against measurements, and defect levels in a quenched cell's gap can inflate them. In 99 chalcogenide cells the electronic constant was a median 6% above that of a method in VASP, and the static one 9%.", "electronic_dielectric_constant": 5.66, "static_dielectric_constant": 7.35, "mean_born_charges_e": {"Ge": 2.37, "S": -1.18, "Se": -0.73}}, "run_times": ["r²SCAN+rVV10 relaxation, perturbation theory with a field and Allen–Feldman sums in our DFT code (100 atoms): 977 s on 16 vCPUs (AMD EPYC)."]}